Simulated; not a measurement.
{"formula": "CuTiF6", "space_group": "P-1", "property": "surface energy and band edges", "of": {"face": "(0 0 1)", "termination": "half a plane of Cu, with 3 F at 1.17 Å beneath it as cut"}, "method": {"name": "r²SCAN on a slab, with HSE06 for the band edges that are marked so", "program": "dft", "known_error": "Magnets with a gap are untested, and on ten faces of other crystals ionisation energies were on average 0.8 eV too low in r²SCAN and 0.4 eV off in HSE06, and up to 1.7 and 1.1 too low."}, "notes": ["The slab was started in the crystal's magnetic order, and no other was tried at the face.", "The moments are sizes, for each element's outermost atoms, however deep those lie. Each is within a sphere whose radius is about 0.4 of its atom's shortest bond, so a change in that bond at the face changes the value by that alone.", "The cut leaves half of one plane on each side, and a face that ends in a whole plane can have very different values.", "The cut breaks 13.4 Cu–F (1.92 to 2.21 Å) bonds per nm², for the two new faces together.", "The slab's atoms weren't shaken in DFT, so any distortion that orders the orbitals at the face may have been missed. In our tests with a U on six faces whose ions have a choice of orbitals, shaking lowered two surface energies, by 12 and 23%.", "The slab is bare and stoichiometric. A learned potential (PET-OMat) chose its cut and starting positions, from which r²SCAN relaxed it, with its middle held. A reconstruction may have been missed.", "The remaining notes are on the crystal's structure and ground state.", "r²SCAN can choose the wrong magnetic order, or give one to a crystal that really has none."], "caution": "Some of these results are doubtful; see the notes after them.", "values": {"surface_energy_J_per_m2": 0.36, "ionisation_energy_eV": 8.34, "electron_affinity_eV": 7.17, "ionisation_energy_hse06_eV": 10.41, "electron_affinity_hse06_eV": 5.86, "gap_at_face_eV": 1.17, "tensile_surface_stress_averaged_over_directions_N_per_m": -0.1, "outer_atoms_move_out_from_slab_middle_A": {"Cu": -2.24}, "moment_within_spheres_of_topmost_atoms_μB": {"Cu": 0.77}, "their_moment_within_spheres_in_the_crystal_μB": {"Cu": 0.8}}, "structure": {"cell": {"a": 4.99, "b": 5.098, "c": 5.292, "alpha": 62.46, "beta": 89.75, "gamma": 61.79}, "sites": [["Cu", "1a", 0, 0, 0], ["Ti", "1f", 0.5, 0, 0.5], ["F", "2i", 0.1445, 0.1122, 0.2495], ["F", "2i", 0.2476, 0.1194, 0.7429], ["F", "2i", 0.3985, 0.4529, 0.2724]], "relaxed_in": "r²SCAN", "starting_structure": "a calculated one from the Materials Project", "slab": {"atoms": 80, "thickness_A": 22.6, "surface_cell": {"a": 5.18, "b": 8.66, "gamma": 91.4}}}, "ground_state": {"method": "r²SCAN", "program": "dft", "energy_above_hull_meV_per_atom": 0, "magnetic_order": "antiferromagnetic"}, "notes_on_the_results": {"notes": ["Relaxing forms new Cu–F bonds of 1.86 Å in place of severed ones.", "It moves Cu atoms by up to 2.2 Å, so the values are of a face that has rearranged, and may no longer end as it was cut.", "The remaining notes are on the crystal's structure and ground state.", "Learned potentials relaxed some other structures of this formula and put them higher, and DFT didn't calculate them, so one may still be lower.", "Without a U, the gap in r²SCAN of a compound with moments on an open d shell can be several times too narrow."]}, "run_times": {"this_property": ["The learned potential PET-OMat, first guess at the structure, which DFT may not use (16 atoms): 13 s on 4 vCPUs (AMD EPYC).", "The learned potential PET-OMat, screening and relaxations of candidate slabs, 4 runs: from 3.0 min (at most 96 atoms, 1 face) to 8.2 min (at most 96 atoms, 12 faces) on 16 vCPUs (AMD EPYC), summing to 20 min.", "r²SCAN relaxation in a fixed cell, 6 runs (spin-polarised, cell with vacuum): from 62 s (48 atoms, 8 k-points, 5 steps) to 5.2 min (160 atoms, 4 k-points, 7 steps) on 16 vCPUs (AMD EPYC), summing to 12 min.", "r²SCAN single point, 12 runs (spin-polarised): from 11 s (16 atoms, 84 k-points) to 2.1 min (160 atoms, 4 k-points, cell with vacuum) on 16 vCPUs (AMD EPYC), summing to 9.6 min.", "r²SCAN single point with band energies, 3 runs (spin-polarised, cell with vacuum): from 2.3 min (80 atoms, 12 k-points, bands at 22 k-points) to 5.8 min (160 atoms, 4 k-points, bands at 14 k-points) on 16 vCPUs (AMD EPYC), summing to 10 min.", "r²SCAN single point with band energies (16 atoms, 40 k-points, bands at 1 k-point, spin-polarised): 16 s on 4 vCPUs (AMD EPYC).", "HSE06 single point with band energies (16 atoms, 40 k-points, bands at 4 k-points, spin-polarised): 49 s on 16 vCPUs (AMD EPYC).", "HSE06 single point, 3 runs (spin-polarised, cell with vacuum): from 3.0 min (48 atoms, 6 k-points) to 8.9 min (96 atoms, 4 k-points) on 16 vCPUs (AMD EPYC), summing to 15 min.", "Together these used 18 vCPU-hours.", "These runs were for 3 cuts of its faces together."]}}